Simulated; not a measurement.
{"formula": "Zr3Ru2Pd", "space_group": "P4/mmm", "property": "orbital make-up of the electronic states", "method": {"name": "r²SCAN, with Löwdin's projections of the states", "program": "our DFT code", "known_error": "In our tests on 61 crystals, our DFT code and VASP agreed within 0.05 eV on a centre and 1 point on a share nine times in ten, but another choice of orbitals often changes a share by 10 to 60% of itself, and typically moves a centre by 0.1 eV, or by 0.3 for an early metal's d and 0.7 for a metal's p."}, "notes": ["Our DFT code projects the states on free atoms' orbitals, made orthogonal by Löwdin's method, and our own script averages over energy, so counts and shares are approximate.", "A shell's centre is the mean energy of the middle 80% of its filled states, over all its element's atoms, and its marks are the means around their 10% and 90% points. Its count includes its share of the bonds, so a formally empty shell has one too.", "Energies are from the Fermi level, and states are counted down to −12 eV, or −17 for Zr 4d. A shell may have gaps between its marks, so its centre is a mean and needn't be a level. Weight in a distant band can pull a mark far out, and the centre too.", "Densities of states are of both spins, and are converged to about 5%, except beside narrow peaks and in dips. Those at the Fermi level are averaged over about 0.1 eV, so beside a steep edge they take in its tail.", "The rest of the states lies in shells that aren't named, such as most elements' outer s, or in no orbital, as between the atoms. Most metals' empty p shells aren't projected on, so their neighbours' counts and shares take in part of that weight."], "values": {"filled_shells": {"Zr 4d": {"electrons_per_atom": 2.9, "centre_eV": -2.82, "lower_mark_eV": -4.6, "upper_mark_eV": -0.5}, "Ru 4d": {"electrons_per_atom": 7.4, "centre_eV": -2.82, "lower_mark_eV": -4.2, "upper_mark_eV": -1.5}, "Pd 4d": {"electrons_per_atom": 9.2, "centre_eV": -3.78, "lower_mark_eV": -4.8, "upper_mark_eV": -2.2}}, "states_at_the_fermi_level_per_eV_per_atom": 0.73, "mean_states_per_eV_per_atom_in_ranges_from_the_fermi_level": {"−1.5 to 0 eV": 0.49, "−0.3 to 0 eV": 0.63, "0 to 0.3 eV": 0.63, "0 to 1.5 eV": 1.04}, "shares_at_the_fermi_level_percent": {"Zr 4d": 54, "Ru 4d": 20, "Pd 4d": 10, "the rest": 16}, "states_at_the_fermi_level_per_eV_per_atom_of_its_element": {"Zr 4d": 0.79, "Ru 4d": 0.43, "Pd 4d": 0.43}}, "structure": {"cell": {"a": 3.232, "c": 10.199}, "sites": [["Zr", "1a", 0, 0, 0], ["Zr", "2g", 0, 0, 0.3233], ["Ru", "2h", 0.5, 0.5, 0.1628], ["Pd", "1d", 0.5, 0.5, 0.5]], "relaxed_in": "r²SCAN", "starting_structure": "a calculated one from the Alexandria database"}, "ground_state": {"method": "r²SCAN", "program": "our DFT code", "energy_above_hull_meV_per_atom": 43, "magnetic_order": "none"}, "notes_on_the_results": {"notes": ["Within 1.5 eV of the Fermi level the density of states, per eV and atom and averaged over about 0.1 eV, is highest (1.44) at +1.35 eV. Within 1.5 eV of the Fermi level it is lowest (0.31) at −0.80 eV."]}, "run_times": {"this_property": ["Our DFT code, r²SCAN single point with density of states (6 atoms, 484 k-points, 2,800-point k-mesh for the density of states): 56 s on 4 vCPUs (Intel Xeon)."]}}